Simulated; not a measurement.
{"material": "amorphous Mg₀.₇Sc₀.₃O₁.₁₅ on GaN", "family": "amorphous insulators on GaN and silicon carbide", "design": {"channel": "GaN", "host": "Mg", "guest": "Sc", "share": 0.3, "nitrogen": 0}, "what": "one cell of amorphous Mg₀.₇Sc₀.₃O₁.₁₅", "formula": "Mg42Sc18O69", "method": "Quenched from the melt with the learned potential PET-MAD, which also gave the vibrations, and relaxed with its cell in r²SCAN (our DFT code). The gap with vibrations is from one snapshot, so its difference from the gap at rest is noisy. A gap is at Γ. It passes over one filled level for every 20 anions, and up to as many empty ones that are spread over fewer than ten atoms. The optical permittivity is from r²SCAN in VASP.", "check_against_measurements": {"summary": "Barriers for holes were compared with 18 photoemission values from three groups, mostly of simple oxides on GaN. A change of insulator within one group's values was 0.63 eV off, against 1.03 eV for predicting no change, but among the metal oxides alone it was hardly better than predicting no change. Barriers for electrons failed the same check (1.6 eV off, no better than no change), and oxynitrides, the interface's own dipole and the other properties are unchecked.", "properties": {"barrier for holes": {"bar": "missed, with an error in a change of 0.63 eV, where 0.5 was allowed and predicting no change gives 1.03", "least_change_taken_as_resolved": "0.65 eV"}}, "failed": {"barrier for electrons": "an error in a change of 1.63 eV, against a bar of 0.50 and 1.60 for predicting no change"}}, "known_limit": "Against 12 measured cases on GaN and SiC, ten of this method's conduction edges were within about 0.8 eV, as often high as low. MgO's was about 3 eV too low, and that of an oxide of Al and Ti 1.5 eV too high. So a change in the barrier for electrons between insulators was no better than predicting none.", "caveats": ["By our own rule, a cell is partly crystallised if its cations' strongest Bragg peak is over half a perfect crystal's. Glassy ones have 0.15 to 0.4 of it, and some lie between.", "The hybrid's gaps of these glasses can miss those of real films by about 2 eV either way. Silica's is 9.9 eV against a measured 8.9 (Afanas'ev and Stesmans, 2000), and MgO's barriers on GaN are 2.3 eV for holes and 0.1 for electrons, against a measured 1.2 and 2.8 (Supardan and colleagues, 2019)."], "quench_ps": 14.4, "partly_crystallised": false, "density_g_cm3": 3.28, "optical_permittivity_zz": 3.374, "gap_ev": {"r2scan": 4.137, "hse06": 5.082, "dielectric_dependent_pbe0": 6.248, "dielectric_dependent_pbe0_with_vibrations": 6.135}, "cations": {"Mg": {"anions_around": 4.81, "median_bond_angstrom": 2.039}, "Sc": {"anions_around": 5.889, "median_bond_angstrom": 2.102}}, "largest_force_left_ev_angstrom": 0.02, "structure_from_learned_potential": {"lattice_angstrom": [[11.406, 0.0, 0.0], [0.0, 11.406, 0.0], [0.0, 0.0, 11.406]], "sites_fractional": [["Sc", 0.6749, 0.5045, 0.7727], ["O", 0.501, 0.5073, 0.0261], ["O", 0.4281, 0.942, 0.8229], ["O", 0.811, 0.0583, 0.4584], ["Mg", 0.0439, 0.6406, 0.5173], ["O", 0.3956, 0.1483, 0.2388], ["O", 0.814, 0.1486, 0.9456], ["Sc", 0.4921, 0.7768, 0.7568], ["O", 0.8104, 0.6624, 0.335], ["Mg", 0.0893, 0.7922, 0.3468], ["Sc", 0.921, 0.1272, 0.5928], ["Sc", 0.2167, 0.1338, 0.5312], ["Sc", 0.0932, 0.1164, 0.9764], ["Mg", 0.7717, 0.814, 0.7022], ["Mg", 0.6012, 0.2451, 0.7013], ["Mg", 0.566, 0.3568, 0.444], ["O", 0.0253, 0.1342, 0.7993], ["O", 0.5282, 0.4554, 0.2947], ["Mg", 0.097, 0.9183, 0.14], ["Mg", 0.2627, 0.0489, 0.2864], ["O", 0.9054, 0.7147, 0.0528], ["O", 0.1724, 0.1958, 0.3652], ["O", 0.4138, 0.299, 0.7602], ["O", 0.754, 0.3811, 0.3972], ["Mg", 0.4503, 0.3815, 0.9109], ["Mg", 0.0033, 0.8816, 0.6095], ["O", 0.1316, 0.7978, 0.5131], ["Sc", 0.6864, 0.4524, 0.0268], ["O", 0.7937, 0.2163, 0.6838], ["O", 0.0912, 0.858, 0.7622], ["O", 0.6278, 0.3613, 0.869], ["Mg", 0.6415, 0.2028, 0.9467], ["O", 0.2729, 0.3636, 0.1664], ["O", 0.6269, 0.4016, 0.6058], ["Sc", 0.1491, 0.5026, 0.2372], ["Mg", 0.8549, 0.9876, 0.3107], ["O", 0.2304, 0.018, 0.9137], ["O", 0.3198, 0.7237, 0.8388], ["O", 0.2304, 0.2376, 0.9287], ["O", 0.8506, 0.9724, 0.6715], ["Mg", 0.6996, 0.0182, 0.5887], ["Mg", 0.1391, 0.3756, 0.9827], ["O", 0.2258, 0.4496, 0.3901], ["O", 0.5718, 0.1157, 0.8175], ["O", 0.5858, 0.7939, 0.9093], ["O", 0.0293, 0.2586, 0.0641], ["Mg", 0.6658, 0.3606, 0.2499], ["O", 0.61, 0.8659, 0.6333], ["Mg", 0.3463, 0.5614, 0.7415], ["O", 0.9161, 0.5216, 0.5157], ["O", 0.3957, 0.5051, 0.582], ["O", 0.0888, 0.5234, 0.0603], ["Mg", 0.161, 0.2597, 0.7645], ["O", 0.6206, 0.2054, 0.3249], ["Mg", 0.2148, 0.7645, 0.6821], ["O", 0.7589, 0.4916, 0.1868], ["Sc", 0.0014, 0.8028, 0.9152], ["Mg", 0.4104, 0.4763, 0.1692], ["O", 0.4149, 0.2663, 0.4619], ["O", 0.1642, 0.088, 0.1465], ["Mg", 0.3324, 0.7615, 0.2265], ["Mg", 0.9301, 0.5521, 0.9844], ["Sc", 0.0494, 0.2136, 0.2319], ["O", 0.0512, 0.3728, 0.8252], ["O", 0.9817, 0.9736, 0.0041], ["O", 0.186, 0.2985, 0.5993], ["Mg", 0.2946, 0.5801, 0.4752], ["Mg", 0.8918, 0.6013, 0.702], ["O", 0.8384, 0.4433, 0.7327], ["O", 0.4555, 0.2225, 0.0039], ["Mg", 0.1126, 0.5187, 0.7731], ["Mg", 0.1512, 0.0154, 0.7522], ["O", 0.4175, 0.8298, 0.089], ["Sc", 0.5881, 0.8899, 0.1774], ["O", 0.7658, 0.9034, 0.185], ["Mg", 0.6478, 0.6045, 0.2816], ["Sc", 0.8876, 0.3044, 0.8267], ["O", 0.8527, 0.3972, 0.9765], ["Mg", 0.3071, 0.2094, 0.0933], ["Mg", 0.3122, 0.3054, 0.3301], ["Mg", 0.8804, 0.027, 0.8361], ["O", 0.2916, 0.0988, 0.693], ["O", 0.7247, 0.6432, 0.6689], ["O", 0.1803, 0.5991, 0.6363], ["O", 0.0008, 0.6323, 0.8399], ["Sc", 0.8828, 0.4987, 0.3335], ["O", 0.626, 0.7156, 0.1424], ["O", 0.6155, 0.03, 0.0635], ["Mg", 0.5031, 0.6824, 0.0227], ["Mg", 0.7988, 0.2113, 0.3782], ["O", 0.9397, 0.2646, 0.4894], ["Mg", 0.2802, 0.8602, 0.458], ["Mg", 0.5548, 0.5604, 0.5846], ["O", 0.1577, 0.7945, 0.0193], ["O", 0.5135, 0.6002, 0.7549], ["Sc", 0.3838, 0.1443, 0.8495], ["Sc", 0.4922, 0.1103, 0.4062], ["O", 0.3775, 0.8264, 0.6096], ["Sc", 0.3124, 0.8716, 0.9452], ["O", 0.0167, 0.3841, 0.2842], ["O", 0.8783, 0.1458, 0.2233], ["O", 0.7361, 0.5894, 0.9221], ["O", 0.2966, 0.6093, 0.1541], ["O", 0.8225, 0.856, 0.8707], ["O", 0.3338, 0.0219, 0.4533], ["O", 0.6086, 0.6594, 0.4531], ["O", 0.0611, 0.6251, 0.3349], ["Mg", 0.8148, 0.3776, 0.5701], ["Mg", 0.7823, 0.6635, 0.5028], ["Mg", 0.869, 0.7632, 0.2132], ["O", 0.5552, 0.1052, 0.5721], ["Mg", 0.4345, 0.9994, 0.649], ["O", 0.5448, 0.9239, 0.3454], ["O", 0.9098, 0.7424, 0.5956], ["Sc", 0.2164, 0.6239, 0.9962], ["O", 0.9805, 0.884, 0.2661], ["O", 0.3691, 0.7231, 0.394], ["O", 0.0802, 0.0378, 0.5803], ["O", 0.257, 0.4942, 0.8767], ["O", 0.6747, 0.2816, 0.1005], ["Mg", 0.8143, 0.0263, 0.0744], ["Mg", 0.8534, 0.2633, 0.0802], ["O", 0.2201, 0.8798, 0.2779], ["Sc", 0.7426, 0.7463, 0.9879], ["Mg", 0.5473, 0.1697, 0.155], ["Mg", 0.5778, 0.969, 0.9042], ["Mg", 0.0892, 0.3503, 0.4581], ["Mg", 0.357, 0.3421, 0.6038], ["Sc", 0.516, 0.802, 0.4711]]}, "structure_after_r2scan": {"lattice_angstrom": [[11.332, -0.162, 0.003], [-0.162, 11.59, -0.105], [0.003, -0.105, 11.312]], "sites_fractional": [["Sc", 0.6735, 0.5037, 0.7735], ["O", 0.5041, 0.5038, 0.0251], ["O", 0.4274, 0.9382, 0.8224], ["O", 0.8093, 0.0596, 0.4585], ["Mg", 0.0437, 0.6446, 0.5164], ["O", 0.3936, 0.1501, 0.2395], ["O", 0.8138, 0.1472, 0.9455], ["Sc", 0.4926, 0.7787, 0.7568], ["O", 0.8134, 0.6629, 0.3355], ["Mg", 0.088, 0.79, 0.3428], ["Sc", 0.9219, 0.1282, 0.594], ["Sc", 0.2202, 0.1369, 0.5315], ["Sc", 0.0939, 0.1161, 0.9772], ["Mg", 0.7728, 0.8139, 0.699], ["Mg", 0.6003, 0.2441, 0.7025], ["Mg", 0.5672, 0.3553, 0.4454], ["O", 0.0288, 0.1296, 0.7998], ["O", 0.5264, 0.45, 0.2949], ["Mg", 0.0929, 0.9196, 0.139], ["Mg", 0.2594, 0.0496, 0.2861], ["O", 0.9059, 0.7165, 0.0531], ["O", 0.1728, 0.1991, 0.3666], ["O", 0.4177, 0.2952, 0.761], ["O", 0.7569, 0.3807, 0.3988], ["Mg", 0.4548, 0.3758, 0.9122], ["Mg", 0.0042, 0.8848, 0.6061], ["O", 0.1311, 0.8003, 0.511], ["Sc", 0.688, 0.4506, 0.0287], ["O", 0.7918, 0.2196, 0.6817], ["O", 0.0932, 0.8596, 0.7604], ["O", 0.6329, 0.3577, 0.8682], ["Mg", 0.6418, 0.2017, 0.9472], ["O", 0.2717, 0.3633, 0.166], ["O", 0.623, 0.4031, 0.6082], ["Sc", 0.1508, 0.4997, 0.2371], ["Mg", 0.8555, 0.9887, 0.3107], ["O", 0.2341, 0.0197, 0.9174], ["O", 0.3175, 0.7244, 0.8361], ["O", 0.2316, 0.2392, 0.9291], ["O", 0.8497, 0.9746, 0.6724], ["Mg", 0.6988, 0.0172, 0.5909], ["Mg", 0.1378, 0.3755, 0.982], ["O", 0.2297, 0.4484, 0.3893], ["O", 0.5695, 0.1136, 0.8173], ["O", 0.5885, 0.7984, 0.9101], ["O", 0.0305, 0.2574, 0.0641], ["Mg", 0.6671, 0.3611, 0.2519], ["O", 0.6123, 0.8622, 0.6315], ["Mg", 0.3454, 0.5661, 0.7456], ["O", 0.9139, 0.5262, 0.5179], ["O", 0.3946, 0.5092, 0.5856], ["O", 0.0857, 0.5213, 0.0619], ["Mg", 0.1599, 0.2581, 0.7664], ["O", 0.6203, 0.2064, 0.327], ["Mg", 0.2137, 0.7649, 0.6793], ["O", 0.7592, 0.493, 0.1894], ["Sc", 0.0023, 0.8014, 0.9117], ["Mg", 0.4102, 0.4776, 0.168], ["O", 0.415, 0.2642, 0.4666], ["O", 0.1592, 0.0888, 0.1489], ["Mg", 0.3301, 0.7612, 0.2229], ["Mg", 0.9288, 0.5546, 0.9853], ["Sc", 0.0497, 0.215, 0.2327], ["O", 0.049, 0.3684, 0.8232], ["O", 0.9795, 0.9739, 0.0023], ["O", 0.1896, 0.2989, 0.6025], ["Mg", 0.2944, 0.5807, 0.477], ["Mg", 0.8915, 0.6045, 0.7011], ["O", 0.8392, 0.4474, 0.7349], ["O", 0.4579, 0.2218, 0.0056], ["Mg", 0.1089, 0.513, 0.7668], ["Mg", 0.1525, 0.0156, 0.7519], ["O", 0.4184, 0.8281, 0.0864], ["Sc", 0.5852, 0.8879, 0.175], ["O", 0.765, 0.9028, 0.1809], ["Mg", 0.6482, 0.6046, 0.28], ["Sc", 0.8814, 0.308, 0.8265], ["O", 0.8543, 0.3979, 0.9793], ["Mg", 0.3077, 0.2115, 0.0943], ["Mg", 0.3171, 0.307, 0.3308], ["Mg", 0.8849, 0.0228, 0.8394], ["O", 0.2936, 0.0967, 0.693], ["O", 0.7226, 0.6397, 0.6676], ["O", 0.1763, 0.6006, 0.6318], ["O", 0.0066, 0.6309, 0.8408], ["Sc", 0.8863, 0.5015, 0.3342], ["O", 0.6244, 0.7141, 0.1418], ["O", 0.6141, 0.0309, 0.0668], ["Mg", 0.5011, 0.6784, 0.0187], ["Mg", 0.7984, 0.2112, 0.3801], ["O", 0.9415, 0.2647, 0.4911], ["Mg", 0.2809, 0.8614, 0.4539], ["Mg", 0.5571, 0.5633, 0.5874], ["O", 0.1558, 0.7951, 0.0188], ["O", 0.5141, 0.6041, 0.7625], ["Sc", 0.3833, 0.1431, 0.8506], ["Sc", 0.4915, 0.1092, 0.407], ["O", 0.378, 0.8274, 0.6065], ["Sc", 0.3097, 0.8714, 0.9449], ["O", 0.0158, 0.3837, 0.285], ["O", 0.8779, 0.1439, 0.2231], ["O", 0.7374, 0.5873, 0.9253], ["O", 0.299, 0.6089, 0.1473], ["O", 0.8291, 0.8468, 0.8653], ["O", 0.3303, 0.0232, 0.4509], ["O", 0.6068, 0.6594, 0.4516], ["O", 0.0637, 0.6226, 0.3341], ["Mg", 0.8179, 0.379, 0.5706], ["Mg", 0.7817, 0.663, 0.5026], ["Mg", 0.8638, 0.7658, 0.2132], ["O", 0.5547, 0.1003, 0.5721], ["Mg", 0.4331, 0.9978, 0.6504], ["O", 0.5414, 0.9227, 0.3447], ["O", 0.9088, 0.7455, 0.5965], ["Sc", 0.2089, 0.6246, 0.9931], ["O", 0.9788, 0.8842, 0.2696], ["O", 0.3661, 0.723, 0.3909], ["O", 0.0796, 0.0408, 0.5779], ["O", 0.2513, 0.4962, 0.8746], ["O", 0.6772, 0.2815, 0.1019], ["Mg", 0.8119, 0.0305, 0.077], ["Mg", 0.8554, 0.2646, 0.0802], ["O", 0.22, 0.8795, 0.2734], ["Sc", 0.7435, 0.7459, 0.9868], ["Mg", 0.5475, 0.1693, 0.1566], ["Mg", 0.5756, 0.9707, 0.9065], ["Mg", 0.0944, 0.3475, 0.4591], ["Mg", 0.3613, 0.3469, 0.6079], ["Sc", 0.5159, 0.7999, 0.4692]]}, "run_times": ["r²SCAN and HSE06 on the channel's crystal in our DFT code (4 atoms): 11 s on 16 vCPUs (Intel Xeon).", "melt, quench and vibrations of the glass with PET-MAD, 6 runs (129 atoms): 1,053 to 1,224 s each on 4 vCPUs (Intel Xeon).", "r²SCAN relaxation of the glass in our DFT code, 6 runs (129 atoms): 95 to 346 s each on 16 vCPUs (AMD EPYC, Intel Xeon).", "levels of the glass in our DFT code, once with HSE06 and twice with dielectric-dependent PBE0, 6 runs (129 atoms): 349 to 527 s each on 16 vCPUs (AMD EPYC).", "melt and quench of the insulator on the channel with PET-MAD, 10 runs (306 atoms): 1,740 to 3,187 s each on 16 vCPUs (AMD EPYC).", "r²SCAN relaxation of the stack in our DFT code, 10 runs (396 atoms): 299 to 756 s each on 16 vCPUs (AMD EPYC, Intel Xeon)."]}